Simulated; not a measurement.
{"formula": "Mg3MoH6", "space_group": "R-3", "property": "orbital make-up of the electronic states", "method": {"name": "r²SCAN, with Löwdin's projections of the states", "program": "our DFT code", "known_error": "In our tests on 61 crystals, our DFT code and VASP agreed within 0.05 eV on a centre and 1 point on a share nine times in ten, but another choice of orbitals often changes a share by 10 to 60% of itself, and typically moves a centre by 0.1 eV, or by 0.3 for an early metal's d and 0.7 for a metal's p."}, "notes": ["Our DFT code projects the states on free atoms' orbitals, made orthogonal by Löwdin's method, and our own script averages over energy, so counts and shares are approximate.", "A shell's centre is the mean energy of the middle 80% of its filled states, over all its element's atoms, and its marks are the means around their 10% and 90% points. Its count includes its share of the bonds, so a formally empty shell has one too.", "Energies are from the valence-band top, and states are counted down to −12 eV, or −17 for Mo 4d. A shell may have gaps between its marks, so its centre is a mean and needn't be a level. Weight in a distant band can pull a mark far out, and the centre too.", "The shares of the highest filled and the lowest empty state are means over any states that are degenerate with them. Those within 0.3 eV can differ, since a flatter band nearby can outweigh that state.", "The remaining notes are on the crystal's structure and ground state.", "The gap in r²SCAN is typically 20 to 30% too narrow, by our tests."], "caution": "Some of these results are doubtful; see the notes after them.", "structure": {"cell": {"a": 8.248, "c": 9.653}, "sites": [["Mg", "18f", 0.045, 0.2541, 0.2086], ["Mo", "3a", 0, 0, 0], ["Mo", "3b", 0, 0, 0.5], ["H", "18f", 0.0296, 0.2094, 0.408], ["H", "18f", 0.0388, 0.2016, 0.8955]], "relaxed_in": "r²SCAN", "starting_structure": "a calculated one from the Alexandria database"}, "values": {"filled_shells": {"Mo 4d": {"electrons_per_atom": 6.4, "centre_eV": -1.77, "lower_mark_eV": -6.1, "upper_mark_eV": -0.4}, "H 1s": {"electrons_per_atom": 1.4, "centre_eV": -5.89, "lower_mark_eV": -8.2, "upper_mark_eV": -4.3}}, "shares_within_0.3_eV_of_the_valence_band_top_percent": {"Mo 4d": 90, "H 1s": 2, "the rest": 8}, "shares_within_0.3_eV_of_the_conduction_band_bottom_percent": {"Mo 4d": 28, "H 1s": 8, "the rest": 64}, "shares_of_the_highest_filled_state_percent": {"Mo 4d": 95, "H 1s": 1, "the rest": 5}, "shares_of_the_lowest_empty_state_percent": {"H 1s": 9, "Mo 4d": 3, "the rest": 88}}, "ground_state": {"method": "r²SCAN", "program": "our DFT code", "energy_above_hull_meV_per_atom": 62, "magnetic_order": "none"}, "notes_on_the_results": {"notes": ["The rest of the states lies in shells that aren't named, such as most elements' outer s, or in no orbital, as between the atoms. At the conduction-band bottom it is so large that the named shells are a poor description. Most metals' empty p shells aren't projected on, so their neighbours' counts and shares take in part of that weight."]}, "run_times": {"this_property": ["Our DFT code, r²SCAN single point with density of states (20 atoms, 5×5×5 k-mesh, 10×10×10 k-mesh for the density of states): 23 s on 16 vCPUs (Intel Xeon)."]}}